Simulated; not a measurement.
{"formula": "LuNiF6", "space_group": "C2/m", "property": "Bader charges", "method": {"name": "r²SCAN+U (U = 2.4 eV on Ni), with Bader's analysis of the density", "program": "our DFT code", "known_error": "In our tests on over 100 crystals, our DFT code's and VASP's mean charges of an element differed by 0.01 e in the median, and by about 0.3 e at most, in perchlorates, where our DFT code's match a calculation with all the electrons."}, "notes": ["Sites are numbered by element in the order of the structure's list, and are given only where an element's atoms differ by 0.05 e or more.", "A Bader charge is not an oxidation state: in a salt it's usually smaller, and in an alloy it also counts how the atoms share the space.", "Our own script averages the atoms' charges, and gives any maximum of the density on a bond between two like atoms of a non-metal or metalloid to those atoms.", "The remaining notes are on the crystal's structure and ground state.", "In our tests on five chlorides and bromides, the gap in r²SCAN with a U was up to 1.5 eV too narrow. We have tested no fluoride, whose gap may be several eV too narrow.", "r²SCAN+U can choose the wrong magnetic order, or give one to a crystal that really has none.", "With a U, an order of the d orbitals can distort a crystal far more than it really does."], "caution": "The crystal's structure or ground state is in some doubt; see the notes after the results.", "values": {"mean_charges_e": {"Lu": 2.41, "Ni": 1.81, "F": -0.7}, "charges_of_unlike_sites_e": {"F1": -0.66, "F2": -0.73}, "mean_basin_volumes_Å3": {"Lu": 12.0, "Ni": 6.9, "F": 15.4}}, "structure": {"cell": {"a": 9.059, "b": 5.675, "c": 5.429, "beta": 123.92}, "sites": [["Lu", "2a", 0, 0, 0], ["Ni", "2d", 0, 0.5, 0.5], ["F", "4i", 0.2729, 0, 0.3861], ["F", "8j", 0.0547, 0.2625, 0.7869]], "relaxed_in": "r²SCAN+U (U = 2.4 eV on Ni)", "starting_structure": "a calculated one from the Alexandria database"}, "ground_state": {"method": "r²SCAN+U", "program": "our DFT code", "energy_above_hull_meV_per_atom": 70, "magnetic_order": "ferromagnetic", "kind_of_order_is_decided_in_this_method": false}, "notes_on_the_results": {"notes": ["The basins leave out 4% of the cell, where the density is under 0.001 electrons per bohr³.", "The remaining notes are on the crystal's structure and ground state.", "The crystal's relaxation moved far from the starting structure.", "The crystal's relaxation began in space group Fm-3m with 8 atoms in the primitive cell, and didn't keep that symmetry.", "The magnetic order is undecided, since the lowest states are too close to rank with confidence.", "The gap depends on the order: in r²SCAN+U and on the same k-points, another state, with opposed spins and no net moment, has a gap that is 0.09 eV wider."]}, "run_times": {"this_property": ["Our DFT code, r²SCAN+U single point with Bader charges (8 atoms, 336 k-points, spin-polarised): 33 s on 16 vCPUs (Intel Xeon)."]}}